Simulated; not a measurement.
{"formula": "FeRh2Ir", "space_group": "I4/mmm", "property": "Bader charges", "method": {"name": "r²SCAN, with Bader's analysis of the density", "program": "our DFT code", "known_error": "In our tests on over 100 crystals, our DFT code's and VASP's mean charges of an element differed by 0.01 e in the median, and by about 0.3 e at most, in perchlorates, where our DFT code's match a calculation with all the electrons."}, "notes": ["A Bader charge is not an oxidation state: in a salt it's usually smaller, and in an alloy it also counts how the atoms share the space.", "Our own script averages the atoms' charges, and gives any maximum of the density on a bond between two like atoms of a non-metal or metalloid to those atoms.", "Electrons between the atoms, as in an electride, count as an atom's unless the density has a maximum there.", "The values leave out spin–orbit coupling.", "The remaining notes are on the crystal's structure and ground state.", "r²SCAN puts the magnetic metals Cr, Fe and Co too low in energy beside many of their compounds, so one that has been made can seem unstable, most of all where that element is among its competing phases.", "r²SCAN can give a metal moments that are too large, or that the real one lacks, and can choose the wrong order."], "caution": "The crystal's structure or ground state is in some doubt; see the notes after the results.", "structure": {"cell": {"a": 3.779, "c": 7.585}, "sites": [["Fe", "2a", 0, 0, 0], ["Rh", "4d", 0, 0.5, 0.25], ["Ir", "2b", 0, 0, 0.5]], "relaxed_in": "r²SCAN", "starting_structure": "a calculated one from the Alexandria database"}, "values": {"mean_charges_e": {"Fe": 0.79, "Rh": -0.18, "Ir": -0.42}, "mean_basin_volumes_Å3": {"Fe": 9.6, "Rh": 14.1, "Ir": 16.3}}, "ground_state": {"method": "r²SCAN", "program": "our DFT code", "energy_above_hull_meV_per_atom": 20, "magnetic_order": "antiferromagnetic"}, "notes_on_the_results": {"notes": ["The remaining notes are on the crystal's structure and ground state.", "A non-collinear magnetic order, of which none was calculated, is likely to be lower.", "In its magnetic order, a distortion shifts atoms by up to 0.01 Å, which is averaged out in the structure that is given."]}, "run_times": {"this_property": ["Our DFT code, r²SCAN single point with Bader charges (16 atoms, 1,200 k-points, spin-polarised): 2.5 min on 16 vCPUs (AMD EPYC)."]}}